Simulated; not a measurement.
{"formula": "Cs4KReO6", "space_group": "C2/m", "property": "electric field gradients and quadrupole couplings", "method": {"name": "r²SCAN", "program": "dft", "known_error": "In our tests on 74 crystals, 83 quadrupole couplings of various elements lay typically 10% from the measured ones, and within 25% four times in five, though small ones can be far off."}, "notes": ["The gradients are for atoms at rest. Vzz is the tensor's principal value of largest size. A coupling is the size of eQVzz/h, for the isotope's tabulated quadrupole moment Q (Stone, IAEA, INDC(NDS)-0833, 2021). A site's number counts its element's sites in the structure's order. The gradients are calculated with harder PAW data than usual, which can change the gradients at elements other than Re by about a tenth.", "Spin–orbit coupling is left out, which can move the gradients at and beside Re. In our tests it moved some heavy elements' by next to nothing, and Bi's in Bi₂Se₃ by over half.", "The remaining notes are on the crystal's structure and ground state.", "The gap in r²SCAN is typically 20 to 30% too narrow, by our tests."], "caution": "Some of these results are doubtful; see the notes after them.", "values": {"sites": {"Cs1": {"Vzz_1e21_V_per_m2": -13.9, "asymmetry": 0.86, "isotope": "133Cs", "quadrupole_coupling_size_MHz": 1.15, "highest_NQR_line_MHz": 0.227}, "Cs2": {"Vzz_1e21_V_per_m2": 19.8, "asymmetry": 0.14, "isotope": "133Cs", "quadrupole_coupling_size_MHz": 1.64, "highest_NQR_line_MHz": 0.35}, "K": {"Vzz_1e21_V_per_m2": -6.95, "asymmetry": 0.72, "isotope": "39K", "quadrupole_coupling_size_MHz": 10.1, "highest_NQR_line_MHz": 5.49}, "Re": {"Vzz_1e21_V_per_m2": 2.8, "asymmetry": 0.26, "Vzz_axis": "along b", "isotope": "187Re", "quadrupole_coupling_size_MHz": 132, "highest_NQR_line_MHz": 38.9}, "O1": {"Vzz_1e21_V_per_m2": 2.39, "asymmetry": 0.21, "isotope": "17O", "quadrupole_coupling_size_MHz": 1.48, "highest_NQR_line_MHz": 0.439}, "O2": {"Vzz_1e21_V_per_m2": 2.39, "asymmetry": 0.06, "isotope": "17O", "quadrupole_coupling_size_MHz": 1.48, "highest_NQR_line_MHz": 0.444}}}, "structure": {"cell": {"a": 6.894, "b": 12.022, "c": 6.651, "beta": 114.14}, "sites": [["Cs", "4g", 0, 0.3332, 0], ["Cs", "4h", 0, 0.1665, 0.5], ["K", "2a", 0, 0, 0], ["Re", "2d", 0, 0.5, 0.5], ["O", "4i", 0.3393, 0, 0.6732], ["O", "8j", 0.1819, 0.3891, 0.6866]], "relaxed_in": "r²SCAN", "starting_structure": "a calculated one from the Open Quantum Materials Database"}, "ground_state": {"method": "r²SCAN", "program": "dft", "energy_above_hull_meV_per_atom": 14, "magnetic_order": "none"}, "notes_on_the_results": {"notes": ["By Löwdin's projections, Re's d orbitals hold 4.50 electrons, and dxy + dx²−y² − (dxz + dyz)/2 − dz² is +0.01, with z along the axis of Vzz. These counts move charge from anions to cations, so they compare only between sites with like neighbours, and to about 0.03 electron. A positive imbalance makes Vzz more positive, but uneven p orbitals, which aren't counted, often outweigh it.", "Where the asymmetry is near 1, Vzz's sign and axis say little."]}, "run_times": {"this_property": ["r²SCAN single point with electric field gradients (12 atoms, 180 k-points, 800 eV cutoff): 1.7 min on 4 vCPUs (Intel Xeon).", "r²SCAN single point (12 atoms, 180 k-points): 38 s on 4 vCPUs (Intel Xeon).", "Together these used 9.3 vCPU-minutes."]}}